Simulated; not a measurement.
{"formula": "Li6Zr6HCl18", "space_group": "P1", "property": "electronic permittivity and Born charges", "method": {"name": "HSE06 perturbation theory, with the ions held, on the structure from r²SCAN, in its magnetic order", "program": "dft", "known_error": "In our tests of HSE06 on 15 magnetic insulators, beside four in which it gave no value or didn't finish, the electronic permittivity was typically 6% from the measured one, and no crystal's mean error was much over 10%, except in two compounds of Eu, whose values were 20 and 51% too high, but no tested crystal had a moment on a 4d or 5d metal."}, "notes": ["The indices and the reflectance, at normal incidence, hold well below the gap and above the vibrations, and the polarisability is by Clausius and Mossotti's relation. A single permittivity is a mean over directions, and the single index and the reflectance follow from the mean electronic permittivity. The principal indices are listed lowest first, and the birefringence is their spread.", "Tensors have x along a and y in the plane of a and b, and a Born tensor is that of the atom at its site's listed position, with a row for each direction of the field. An element's sites are numbered in the structure's order.", "The structure's stability wasn't tested in HSE06.", "The remaining notes are on the crystal's structure and ground state.", "r²SCAN can choose the wrong magnetic order, or give one to a crystal that really has none."], "caution": "Some of these results are doubtful; see the notes after them.", "structure": {"cell": {"a": 8.899, "b": 9.686, "c": 9.702, "alpha": 110.86, "beta": 107.85, "gamma": 107.77}, "sites": [["Li", "1a", 0, 0, 0], ["Li", "1a", 0.0671, 0.5179, 0.693], ["Li", "1a", 0.2531, 0.372, 0.4439], ["Li", "1a", 0.3321, 0.8987, 0.1466], ["Li", "1a", 0.4472, 0.822, 0.5247], ["Li", "1a", 0.8816, 0.0698, 0.626], ["Zr", "1a", 0.4097, 0.3533, 0.8415], ["Zr", "1a", 0.504, 0.3111, 0.1606], ["Zr", "1a", 0.641, 0.6765, 0.2137], ["Zr", "1a", 0.688, 0.2208, 0.9347], ["Zr", "1a", 0.8284, 0.5843, 0.9829], ["Zr", "1a", 0.9142, 0.5366, 0.2982], ["H", "1a", 0.6702, 0.4378, 0.0778], ["Cl", "1a", 0.0349, 0.7494, 0.8838], ["Cl", "1a", 0.1045, 0.2546, 0.5785], ["Cl", "1a", 0.136, 0.7068, 0.2302], ["Cl", "1a", 0.1928, 0.1841, 0.9122], ["Cl", "1a", 0.2226, 0.635, 0.5644], ["Cl", "1a", 0.2945, 0.1443, 0.2615], ["Cl", "1a", 0.3541, 0.6056, 0.9695], ["Cl", "1a", 0.4063, 0.0852, 0.6575], ["Cl", "1a", 0.4552, 0.5494, 0.3347], ["Cl", "1a", 0.5064, 0.0332, 0.0178], ["Cl", "1a", 0.5617, 0.5028, 0.7143], ["Cl", "1a", 0.5986, 0.9395, 0.3773], ["Cl", "1a", 0.7314, 0.9541, 0.7703], ["Cl", "1a", 0.7666, 0.3929, 0.4319], ["Cl", "1a", 0.8192, 0.8592, 0.1245], ["Cl", "1a", 0.8765, 0.3454, 0.8122], ["Cl", "1a", 0.9206, 0.8065, 0.4879], ["Cl", "1a", 0.9765, 0.2883, 0.1739]], "relaxed_in": "r²SCAN", "starting_structure": "a calculated one from the Materials Project"}, "values": {"electronic_permittivity": 3.84, "refractive_index": 1.96, "principal_refractive_indices": [1.937, 1.956, 1.988], "birefringence": 0.051, "reflectance_below_the_gap": 0.105, "electronic_polarisability_Å3_per_formula_unit": 76.5, "electronic_permittivity_tensor": [[3.95, 0.02, -0.01], [0.02, 3.76, 0.03], [-0.01, 0.03, 3.82]], "born_charges_e": [{"site": "Li1", "mean": 1.38, "tensor": [[1.44, 0.11, 0.09], [0.08, 1.8, -0.01], [0.12, 0.03, 0.89]]}, {"site": "Li2", "mean": 1.38, "tensor": [[1.45, -0.12, 0], [-0.11, 1.12, -0.41], [0.03, -0.39, 1.58]]}, {"site": "Li3", "mean": 1.38, "tensor": [[1.44, -0.13, 0.04], [-0.12, 1.13, -0.39], [0, -0.4, 1.58]]}, {"site": "Li4", "mean": 1.38, "tensor": [[1.45, 0.1, 0.11], [0.09, 1.81, -0.02], [0.1, 0.03, 0.88]]}, {"site": "Li5", "mean": 1.39, "tensor": [[1.45, 0.05, -0.13], [0.04, 1.12, 0.39], [-0.15, 0.41, 1.59]]}, {"site": "Li6", "mean": 1.39, "tensor": [[1.45, 0.04, -0.13], [0.06, 1.12, 0.39], [-0.11, 0.42, 1.6]]}, {"site": "Zr1", "mean": 1.96, "tensor": [[2.1, -0.16, 0.43], [0.1, 1.43, 0.16], [0.45, -0.29, 2.33]]}, {"site": "Zr2", "mean": 1.43, "tensor": [[1.68, 0.33, -0.1], [0.26, 1.62, -0.31], [-0.04, -0.32, 0.99]]}, {"site": "Zr3", "mean": 1.95, "tensor": [[2.1, -0.38, -0.23], [-0.18, 1.93, 0.23], [-0.47, 0.7, 1.81]]}, {"site": "Zr4", "mean": 1.53, "tensor": [[1.48, -0.36, -0.31], [-0.4, 1.61, 0.21], [-0.43, 0.27, 1.5]]}, {"site": "Zr5", "mean": 1.96, "tensor": [[2.03, 0.75, -0.28], [0.36, 2.18, -0.25], [-0.09, -0.25, 1.68]]}, {"site": "Zr6", "mean": 1.53, "tensor": [[1.48, -0.1, 0.46], [-0.09, 1.31, -0.04], [0.57, -0.09, 1.79]]}, {"site": "H", "mean": 0.11, "tensor": [[0.14, -0.04, 0.02], [-0.03, 0.11, -0.01], [0.01, -0.03, 0.07]]}, {"site": "Cl1", "mean": -1.22, "tensor": [[-1.32, -0.4, 0.19], [-0.41, -1.5, 0.05], [0.28, 0.09, -0.86]]}, {"site": "Cl2", "mean": -1.23, "tensor": [[-1.31, 0.03, -0.45], [-0.04, -0.98, 0.22], [-0.52, 0.25, -1.41]]}, {"site": "Cl3", "mean": -1.0, "tensor": [[-1.41, -0.63, -0.47], [-0.52, -0.81, -0.03], [-0.4, -0.06, -0.79]]}, {"site": "Cl4", "mean": -1.01, "tensor": [[-1.44, -0.69, -0.41], [-0.54, -0.85, 0], [-0.36, -0.04, -0.75]]}, {"site": "Cl5", "mean": -1.21, "tensor": [[-1.3, 0.03, -0.39], [-0.05, -0.98, 0.21], [-0.44, 0.25, -1.36]]}, {"site": "Cl6", "mean": -1.21, "tensor": [[-1.31, -0.35, 0.17], [-0.35, -1.46, 0.03], [0.26, 0.06, -0.88]]}, {"site": "Cl7", "mean": -1.0, "tensor": [[-1.44, 0.71, -0.35], [0.59, -0.78, 0.02], [-0.25, 0.02, -0.77]]}, {"site": "Cl8", "mean": -0.92, "tensor": [[-0.58, 0.2, 0.08], [0.27, -0.73, -0.55], [0.18, -0.64, -1.45]]}, {"site": "Cl9", "mean": -1.01, "tensor": [[-1.43, -0.11, 0.79], [-0.11, -0.76, 0], [0.63, 0.03, -0.83]]}, {"site": "Cl10", "mean": -0.89, "tensor": [[-0.54, -0.16, 0.14], [-0.24, -1.8, 0.02], [0.14, -0.09, -0.35]]}, {"site": "Cl11", "mean": -0.9, "tensor": [[-0.54, -0.07, -0.17], [-0.03, -0.75, 0.63], [-0.26, 0.6, -1.4]]}, {"site": "Cl12", "mean": -1.23, "tensor": [[-1.32, 0.37, 0.25], [0.47, -1.09, -0.32], [0.23, -0.3, -1.29]]}, {"site": "Cl13", "mean": -1.21, "tensor": [[-1.3, 0.32, 0.22], [0.41, -1.07, -0.29], [0.18, -0.27, -1.27]]}, {"site": "Cl14", "mean": -0.89, "tensor": [[-0.53, -0.07, -0.17], [-0.01, -0.73, 0.64], [-0.29, 0.63, -1.42]]}, {"site": "Cl15", "mean": -0.89, "tensor": [[-0.54, -0.15, 0.15], [-0.24, -1.76, -0.01], [0.15, -0.08, -0.37]]}, {"site": "Cl16", "mean": -1.01, "tensor": [[-1.42, -0.02, 0.79], [-0.07, -0.75, -0.03], [0.66, -0.01, -0.86]]}, {"site": "Cl17", "mean": -0.92, "tensor": [[-0.58, 0.16, 0.02], [0.23, -0.71, -0.57], [0.09, -0.59, -1.47]]}, {"site": "Cl18", "mean": -0.98, "tensor": [[-1.42, 0.74, -0.37], [0.59, -0.78, 0.04], [-0.26, 0.04, -0.75]]}]}, "ground_state": {"method": "r²SCAN", "program": "dft", "energy_above_hull_meV_per_atom": 8, "magnetic_order": "ferromagnetic", "kind_of_order_is_decided_in_this_method": false}, "notes_on_the_results": {"notes": ["Where the gap without exact exchange is narrow or closed, as it is here, HSE06's electronic permittivity can be far off.", "The remaining notes are on the crystal's structure and ground state.", "The crystal's relaxation began in space group R-3 with 31 atoms in the primitive cell, and didn't keep that symmetry.", "In r²SCAN, a gap as narrow as this crystal's is often half the real one, or less."]}, "run_times": {"this_property": ["HSE06 single point (31 atoms, 18 k-points, spin-polarised): 2.0 min on 16 vCPUs (AMD EPYC).", "HSE06 DFPT permittivity and Born charges with their ground state (31 atoms, 18 k-points, further k-points of its own for the field's response, spin-polarised): 64 min on 32 vCPUs (Intel Xeon).", "Together these used 34 vCPU-hours."]}}